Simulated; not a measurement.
{"formula": "Ba3Ag2Sn7", "space_group": "Cmmm", "property": "plasma frequency and Fermi velocity", "method": {"name": "r²SCAN", "program": "The DFT code and BoltzTraP2 26.3.1", "known_error": "In our tests on 28 metals, its plasma frequencies missed the measured ones by 13% in the median and were mostly too high, most of all in the magnets Fe and FeSn, at 1.7 and 2.6 times the measured."}, "notes": ["BoltzTraP2 interpolated the bands from 13680 irreducible k-points. The sums over the Fermi surface are at 300 K, without spin–orbit coupling. The plasma frequency is Drude's, unscreened. All electrons are taken to have one mean free path λ, which isn't calculated. Correlations that make electrons heavier are left out."], "values": {"plasma_frequency_eV": 3.18, "rms_fermi_velocity_1e5_m_per_s": 5.24, "resistivity_times_mean_free_path_1e-16_ohm_m2": 28.0, "lowest_plasma_frequency_eV": 2.05, "highest_plasma_frequency_eV": 3.82, "resistivity_times_mean_free_path_along_best_axis_1e-16_ohm_m2": 20.4, "resistivity_times_mean_free_path_along_worst_axis_1e-16_ohm_m2": 56.5}, "structure": {"cell": {"a": 4.853, "b": 29.986, "c": 4.993}, "sites": [["Ba", "2a", 0, 0, 0], ["Ba", "4j", 0, 0.319, 0.5], ["Ag", "4i", 0, 0.1314, 0], ["Sn", "2c", 0.5, 0, 0.5], ["Sn", "4i", 0, 0.2234, 0], ["Sn", "4i", 0, 0.4162, 0], ["Sn", "4j", 0, 0.0835, 0.5]], "relaxed_in": "r²SCAN", "starting_structure": "a calculated one from the Alexandria database"}, "ground_state": {"method": "r²SCAN", "program": "dft", "energy_above_hull_meV_per_atom": 86, "magnetic_order": "none"}, "notes_on_the_results": {"notes": ["The plasma frequency is 3.82 eV along a, 3.40 along c and 2.05 along b, with a root mean square of 3.18. On their own k-mesh, these sums have 0.43 states per eV and atom at the Fermi level.", "The resistivity times λ is 20.4 × 10⁻¹⁶ Ω m² along a, 24.8 along c and 56.5 along b, with a harmonic mean of 28.0."]}, "run_times": {"this_property": ["r²SCAN single point with band energies, 25 runs (12 atoms, 120 k-points): from 17 s (bands at 128 k-points) to 2.4 min (bands at 1,520 k-points) on 16 vCPUs, summing to 28 min.", "BoltzTraP2, band interpolation and Boltzmann transport, 5 runs (12 atoms): from 3 s (6 bands, 51 irreducible k-points) to 19 s (8 bands, 1,850 irreducible k-points) on 4 vCPUs (Intel Xeon), summing to 35 s.", "BoltzTraP2, band interpolation and Boltzmann transport, 2 runs (12 atoms, 8 bands): 83 s (5,040 irreducible k-points) and 12 min (13,680 irreducible k-points) on 32 vCPUs.", "Together these used 15 vCPU-hours."]}}